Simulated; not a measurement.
{"formula": "C2H14N2Nd2O16S4", "space_group": "P2_1/c", "property": "band gap", "method": {"name": "HSE06, without phonons or spin–orbit coupling", "program": "our DFT code", "known_error": "In our tests on 19 crystals other than halides to which it gave over 6 eV, HSE06 missed the measured gap, mostly an edge of absorption, by 0.65 eV on average, and was usually too narrow."}, "notes": ["HSE06's band edges were sought on its k-mesh, at points where the ground state's bands lie at or near their edges, and where its own levels pointed to a narrower gap. So a place that symmetry doesn't fix is usually taken from those bands, and is only rough.", "Real 4f levels can lie within the gap, and absorb light below it.", "Coordinates of k are in the reciprocal axes of the conventional cell.", "The remaining notes are on the crystal's structure and ground state.", "Nd is calculated as trivalent, with its 4f electrons held in the core, so their moment and levels are left out. Its PAW file is pslibrary's, regenerated with an added f projector that was set by agreement with VASP."], "values": {"band_gap_eV": 6.4, "gap_type": "indirect", "valence_top_at": "zone-boundary point k = (0.5, 0, 0)", "conduction_bottom_at": "zone-boundary point k = (0, 0.5, 0)", "least_direct_gap_eV": 6.45, "least_direct_gap_at": "near k = (0, 0.44, 0)"}, "structure": {"cell": {"a": 9.023, "b": 6.913, "c": 13.046, "beta": 92.35}, "sites": [["N", "4e", 0.1348, 0.0446, 0.3964], ["H", "4e", 0.0643, 0.7002, 0.9761], ["H", "4e", 0.0584, 0.0451, 0.3348], ["H", "4e", 0.1003, 0.1214, 0.1498], ["H", "4e", 0.1541, 0.5211, 0.0533], ["H", "4e", 0.1627, 0.1885, 0.409], ["H", "4e", 0.1731, 0.0535, 0.0462], ["H", "4e", 0.2266, 0.532, 0.8755], ["Nd", "4e", 0.4337, 0.2261, 0.1783], ["C", "4e", 0.0743, 0.5449, 0.9894], ["S", "4e", 0.1806, 0.5548, 0.3185], ["S", "4e", 0.4576, 0.7096, 0.0828], ["O", "4e", 0.0506, 0.659, 0.2734], ["O", "4e", 0.1392, 0.0458, 0.9127], ["O", "4e", 0.1937, 0.1061, 0.1147], ["O", "4e", 0.2331, 0.0879, 0.7431], ["O", "4e", 0.3002, 0.6986, 0.3426], ["O", "4e", 0.4283, 0.2427, 0.4967], ["O", "4e", 0.4692, 0.0523, 0.3448], ["O", "4e", 0.4706, 0.6166, 0.6563]], "relaxed_in": "r²SCAN+rVV10", "starting_structure": "a measured one from the Crystallography Open Database"}, "ground_state": {"method": "r²SCAN+rVV10", "program": "our DFT code", "energy_above_hull_meV_per_atom": 68, "band_gap_eV": 5.29, "magnetic_order_without_4f_moments": "none"}, "run_times": {"this_property": ["Our DFT code, HSE06 single point with band energies (80 atoms, 8 k-points, bands at 5 k-points): 9.3 min on 32 vCPUs (Intel Xeon)."]}}